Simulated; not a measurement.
{"formula": "CsI", "space_group": "Pm-3m", "property": "relaxed structure and ground state", "method": {"name": "r²SCAN0", "program": "dft", "in_general": "The crystal is relaxed with density functional theory in a plane-wave PAW code, using r²SCAN0, a hybrid of r²SCAN with a quarter of exact exchange, with spin. DFT starts from a learned potential's guess (PET-MAD or PET-OMat) where that lies near the starting structure, and from the starting structure too where the guess goes far. A few collinear magnetic orders are tried wherever a moment survives, and the relaxation keeps the starting symmetry unless such an order lowers it. All this is at 0 K, for perfectly ordered crystals, without zero-point energy, spin–orbit coupling, a Hubbard U or long-range dispersion forces. Here r²SCAN relaxes each crystal first and searches its magnetic orders. r²SCAN0 then relaxes it again on a coarser k-mesh, and its energy is corrected to the usual mesh by the change that r²SCAN shows between the two. In HSE06, where we tested it, that leaves an error of about 2 meV per atom in an insulator, and up to 20 in a metal. Where both functionals give a crystal no moments and a gap of over 0.15 eV, and r²SCAN shows that the coarser mesh displaces its structure, that is corrected in the same way.", "caveats": ["Spin–orbit coupling, which is left out, may narrow this gap. In our tests on 207 iodides, pooled over methods from PBE and r²SCAN to hybrids and G₀W₀, it took 0.2 eV off the gap in the median, and up to 0.5."]}, "structure": {"cell": {"a": 4.609}, "sites": [["Cs", "1a", 0, 0, 0], ["I", "1b", 0.5, 0.5, 0.5]], "relaxed_in": "r²SCAN0", "starting_structure": "a measured one from the Crystallography Open Database", "before_relaxation": {"space_group": "Pm-3m", "cell": {"a": 4.567}, "sites": [["Cs", "1a", 0, 0, 0], ["I", "1b", 0.5, 0.5, 0.5]]}}, "values": {"volume_Å3_per_atom": 48.97, "density_g_per_cm3": 4.4, "formation_energy_eV_per_atom": -1.848, "band_gap_eV": 5.86, "least_direct_gap_eV": 5.97, "magnetic_order": "none"}, "measured": ["Measured at an unlisted temperature: a = 4.567 Å (Wyckoff, Crystal Structures, volume 1, 1963; COD 9008790). The relaxed volume is 2.8% larger."], "notes_on_the_results": {"notes": ["Relaxed CsI: space group Pm-3m, 2 atoms in the primitive cell, 48.97 Å³ per atom, 4.40 g/cm³", "Neighbours: Cs has 8 I at 3.99 Å [CsI₈ cube]. I has 8 Cs at 3.99 Å.", "Formation energy: −1.848 eV per atom, from bcc Cs (space group Im-3m) and solid I₂ (space group Cmce).", "Magnetism: no moments.", "r²SCAN had relaxed the crystal to 49.01 Å³ per atom.", "Band gap (r²SCAN0): 5.86 eV, indirect, from M to Γ. The least direct gap is 5.97 eV, at Γ. Spin–orbit coupling, which is left out, may narrow this gap. In our tests on 207 iodides, pooled over methods from PBE and r²SCAN to hybrids and G₀W₀, it took 0.2 eV off the gap in the median, and up to 0.5. On this structure r²SCAN's gap is 4.51 eV, and its least direct gap is 4.60 eV."]}, "run_times": {"this_calculation": ["r²SCAN single point, 3 runs (2 atoms): from 1 s (32 k-points) to 4 s (500 k-points) on 4 vCPUs (Intel Xeon), summing to 7 s.", "r²SCAN relaxation, 2 runs (2 atoms): 3 s (5×5×5 k-mesh, 4 steps) and 3 s (500 k-points, 2 steps) on 4 vCPUs (Intel Xeon).", "r²SCAN0 relaxation (2 atoms, 32 k-points, 3 steps): 8 s on 16 vCPUs (Intel Xeon).", "r²SCAN single point with band energies, 2 runs (2 atoms, 5×5×5 k-mesh): 2 s (bands at 51 k-points) and 2 s (bands at 20 k-points) on 4 vCPUs (Intel Xeon).", "r²SCAN0 single point with band energies (2 atoms, 54 k-points, bands at 1 k-point): 5 s on 16 vCPUs (Intel Xeon).", "Together these used 4.6 vCPU-minutes."]}}